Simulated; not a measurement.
{"step": "SiCl2CH3* → SiClCH3* + Cl*", "face": "ScSi(010)", "about": "Part of a network of reactions for the thermal atomic layer deposition of ScSi on itself. The slab was cut from the crystal at rev-vdW-DF2's lattice (a = 3.975, b = 9.870, c = 3.658 Å), and is 7.6 Å thick, with its lowest 50% of atoms held and Sc and Si outermost. In rev-vdW-DF2 it had the lowest surface energy of 26 endings of 9 low-index faces that aren't polar, each in its smallest cell, at chemical potentials midway between those of the film's equilibria with its two neighbouring solids. In rev-vdW-DF2's tests of this slab with Cl, CO and an adatom, a finer k-mesh than the energies' moved an energy of adsorption by up to 0.01 eV (0.6%), a wider cell (where the site was the same) by 0.007 eV (0.3%), and more held layers by 0.02 eV (1.1%), where the percentages are of those energies' mean size. Its low work function can bring the program's warning of density in the vacuum, but 7.5 Å more vacuum moved the energies of HN(CH₃)₂, CH₃ and Br by at most 0.001 eV (0.1% of their binding).", "method": "Plane-wave PAW DFT in our DFT code. rev-vdW-DF2 made the structures and vibrations, from starts that learned potentials proposed, and r²SCAN+rVV10, optB88-vdW and RPBE are single points on those structures. optB88-vdW is close kin to rev-vdW-DF2, so their agreement shows little, and RPBE has no dispersion, so it binds large fragments too weakly. A star marks what is adsorbed. Each fragment is alone in its cell on a clean face, where a film that grows is crowded and rough. Energies are electronic, with no zero-point energy unless they say so. The slab is Sc32Si32, with its lowest 32 atoms held, in a cell of 1.16 nm² by 25 Å, with a dipole correction. Its k-mesh is 2×2 shifted for structures and 3×3 for energies, which are extrapolated from a Gaussian smearing of 0.2 eV. Each energy had a search for lower electronic states. rev-vdW-DF2's also tested for a magnet, and the other methods have spin only where it found one. Wavenumbers are with the slab held still, so by the reduced mass the stretch of a bond to one of its atoms is too low, by up to about half where that atom is much the lighter. Reactants and products are each at their lowest found, and apart, from runs that aren't among those timed here. Atoms count as bonded within 1.22 times the sum of their covalent radii plus 0.1 Å, and hollows of different stacking aren't told apart.", "search": "The learned potential PET-MAD began 18 scans and 40 guesses with the bonds half made, and refined the lowest, which it also tried at 24 other places. Another learned potential climbed from 32 copies of the lowest tops. DFT tried 4 of the lowest paths, and a lower one may exist. Moves between sites and conformers are taken to be faster than the step. One calculator jumped between all these structures, which is the likely cause of any warning on its trajectory's energy.", "known_errors": ["Against 15 barriers of small molecules on Ru, Rh, Ir and NiAl, derived from measurements (three are those of functionals that match molecular beams, one of them RPBE), the mean absolute error was 0.41 eV (46% of the mean size) in rev-vdW-DF2, 0.50 (55%) in r²SCAN+rVV10, 0.35 (39%) in optB88-vdW and 0.16 (18%) in RPBE. On average rev-vdW-DF2 put the 7 from the gas 0.56 eV (77%) too low, the 5 splittings on the surface 0.29 eV (31%) too low and the 3 recombinations 0.28 eV (22%) too high. In rev-vdW-DF2, 29 differences between them of over 0.2 eV (0.87 on average) were 58% off, and 86% had the right sign. So rev-vdW-DF2 missed our pass mark (0.2 eV and 25%, with differences under 50% off and 85% right in sign). RPBE met it. Trends between faces are barely tested. No measured case had a halogen, a precursor or a large ligand, or was on Mo or a silicide.", "A random 162 steps were searched again on PET-MAD alone, about three times as hard and from another seed. In rev-vdW-DF2 its top was over 0.1 eV lower (about 14% of a typical barrier) in 24, and that much higher in 11. Only 10 of the lower ones were converged saddles that lead to the products, and those were at most 0.5 eV lower.", "As a test of the program alone, VASP made r²SCAN+rVV10 single points on the same structures for 1099 steps of smaller fragments without spin. Its barriers differed from our DFT code's by a mean 0.004 eV (0.6% of their mean size), and by at most 0.03."], "outcome": "In DFT a rough band between a minimum of the reactants and one of the products showed no saddle above both, so the top is the highest minimum on it.", "top_above_the_reactants_eV": {"rev-vdW-DF2": 0.0, "r²SCAN+rVV10": 0.0, "optB88-vdW": 0.0, "RPBE": 0.0, "range": "0.00 eV, of values near zero (0.00 eV without RPBE)"}, "rates": {"about": "By transition-state theory, at kT/h over the highest in free energy of the top and the two sides, with no tunnelling, diffusion or count of equivalent paths. Where two fragments meet, a constant is per site, and is to be multiplied by both coverages. The adsorbate's atoms vibrate harmonically on a rigid slab, with imaginary modes and those under 50 cm⁻¹ raised to that, which understates the entropy of what is loosely bound.", "°C": [200, 300, 400], "forward": {"rev-vdW-DF2_zero_point_change_to_the_top_eV": 0.0, "rev-vdW-DF2_prefactor_over_the_top_at_300_°C_per_s": "1.0e+13", "log10_rate_constant_per_s": {"rev-vdW-DF2": [12.9, 13.0, 13.1], "r²SCAN+rVV10": [12.9, 13.0, 13.1], "optB88-vdW": [12.9, 13.0, 13.1], "RPBE": [12.9, 13.0, 13.1], "range": [0.0, 0.0, 0.0], "range_without_RPBE": [0.0, 0.0, 0.0]}}}, "in_rev-vdW-DF2": {"apart": {"SiCl2CH3*": "Si to 1 Sc; Cl to 1 Sc (×2)", "Cl*": "Cl to 2 Sc"}, "along_the_path": {"before": {"eV_against_the_top_on_the_structures_mesh": 0.0, "parting_Si5–Cl7_Å": 2.31, "bonded": "Si to 1 Sc; Cl to 1 Sc (×2)"}, "top": {"eV_against_the_top_on_the_structures_mesh": 0.0, "parting_Si5–Cl7_Å": 2.31, "bonded": "Si to 1 Sc; Cl to 1 Sc (×2)"}, "after": {"eV_against_the_top_on_the_structures_mesh": -0.87, "parting_Si5–Cl7_Å": 3.36, "bonded": "Si to 2 Sc and 1 Si; Cl to 2 Sc (×2)"}}, "at_the_top": {"bonds_to_the_slab_Å": {"Si5–Sc(s)": [2.77], "Cl6–Sc(s)": [2.66], "Cl7–Sc(s)": [2.65]}, "own_bonds_Å": {"C1–H2": 1.1, "C1–H3": 1.1, "C1–H4": 1.1, "C1–Si5": 1.9, "Si5–Cl6": 2.28, "Si5–Cl7": 2.31}, "bader_charge_e": -0.89, "bader_charges_e": {"C1": -0.7, "H2": 0.01, "H3": 0.02, "H4": 0.01, "Si5": 1.29, "Cl6": -0.76, "Cl7": -0.76}, "work_function_eV": {"clean": 2.93, "with_it": 3.35}, "d_band_centre_of_the_bonded_atoms_when_clean_eV": 1.38, "largest_move_of_a_slab_atom_Å": 0.14, "wavenumbers_cm-1": "39 56 57 97 132 140 156 191 209 244 287 315 638 740 747 1218 1394 1397 2929 3003 3024", "structure_Å": "C1 0.00 0.00 4.27; H2 0.49 0.98 4.43; H3 -0.86 -0.09 4.95; H4 0.73 -0.79 4.51; Si5 -0.46 -0.15 2.43; Cl6 -1.68 -2.06 2.65; Cl7 -2.17 1.38 2.55; Sc(s) 0.94 -0.22 0.04; Sc(s) -1.53 -2.88 0.13; Sc(s) -1.96 2.39 0.11"}}, "notes": ["SiClCH3* has no energy, as it relaxed to SiCH3* + Cl*.", "Past the top further bonds part, to give SiCH3* + 2 Cl*, so the path doesn't end at the equation's products, and any backward rate follows only from detailed balance."], "run_times": ["a search for a fragment's poses with the learned potential PET-MAD (71 atoms): 513 s on 16 vCPUs (AMD EPYC).", "a search for a step's saddles with the learned potential PET-MAD (71 atoms): 1,006 s on 16 vCPUs (Intel Xeon).", "rev-vdW-DF2 search for a saddle and its ends in our DFT code, with the learned potential PET-MAD choosing the steps (71 atoms): 2,873 s on 16 vCPUs (AMD EPYC).", "rev-vdW-DF2 relaxation of a slab in our DFT code (64 atoms): 66 s on 16 vCPUs (Intel Xeon).", "rev-vdW-DF2 single point on a slab in our DFT code, with a search for lower electronic states, 3 runs (64 to 71 atoms): 26 to 242 s each on 16 vCPUs (AMD EPYC, Intel Xeon).", "r²SCAN+rVV10 single point on a slab in our DFT code, with a search for lower electronic states, 2 runs (64 to 71 atoms): 99 to 155 s each on 16 vCPUs (AMD EPYC, Intel Xeon).", "optB88-vdW single point on a slab in our DFT code, with a search for lower electronic states, 2 runs (64 to 71 atoms): 34 to 45 s each on 16 vCPUs (AMD EPYC).", "RPBE single point on a slab in our DFT code, with a search for lower electronic states, 2 runs (64 to 71 atoms): 29 to 48 s each on 16 vCPUs (AMD EPYC, Intel Xeon).", "searches for saddles and their ends with a learned potential, and not DFT (71 atoms): 37 s on one shared H100.", "rev-vdW-DF2 force constants of an adsorbate by finite differences in our DFT code, 2 runs (71 atoms): 433 to 1,209 s each on 16 vCPUs (Intel Xeon)."]}